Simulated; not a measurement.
{"formula": "C6H6MnO6S", "space_group": "Pnma", "property": "band gap", "method": {"name": "HSE06, without phonons or spin–orbit coupling", "program": "dft", "known_error": "In our tests on eight chalcogenides of divalent manganese, HSE06 missed the measured gap by 0.3 eV on average, and was about 1 eV too narrow in the one oxide."}, "notes": ["Excitations within a partly filled d shell can absorb light far below this gap.", "Coordinates of k are in the reciprocal axes of the conventional cell.", "The remaining notes are on the crystal's structure and ground state.", "r²SCAN+rVV10 can choose the wrong magnetic order, or give one to a crystal that really has none."], "structure": {"cell": {"a": 7.032, "b": 17.912, "c": 6.869}, "sites": [["Mn", "4a", 0, 0, 0], ["H", "8d", 0.0907, 0.0644, 0.3641], ["H", "8d", 0.1085, 0.5282, 0.6486], ["H", "8d", 0.2119, 0.6763, 0.8414], ["C", "8d", 0.2125, 0.1034, 0.7088], ["C", "8d", 0.2364, 0.7109, 0.9682], ["C", "8d", 0.2315, 0.1817, 0.6521], ["O", "8d", 0.0179, 0.5584, 0.7236], ["O", "8d", 0.1694, 0.0881, 0.8818], ["O", "8d", 0.2625, 0.5536, 0.0762], ["S", "4c", 0.2033, 0.25, 0.8243]], "relaxed_in": "r²SCAN+rVV10", "starting_structure": "a measured one from the Crystallography Open Database"}, "values": {"band_gap_eV": 3.03, "gap_type": "direct", "valence_top_at": "Γ", "conduction_bottom_at": "Γ", "least_direct_gap_eV": 3.03}, "ground_state": {"method": "r²SCAN+rVV10", "program": "dft", "energy_above_hull_meV_per_atom": 133, "band_gap_eV": 1.57, "magnetic_order": "antiferromagnetic"}, "notes_on_the_results": {"notes": ["The valence bands are as high at the zone-boundary point k = (0, 0.5, 0.5), to within 0.01 eV."]}, "run_times": {"this_property": ["HSE06 single point with band energies (80 atoms, 12 k-points, bands at 7 k-points, spin-polarised): 77 s on 32 vCPUs (AMD EPYC)."]}}